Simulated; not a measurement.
{"material": "amorphous B₂Si₂O₇ on GaN", "family": "amorphous insulators on GaN and silicon carbide", "design": {"channel": "GaN", "host": "B", "guest": "Si", "share": 0.5, "nitrogen": 0}, "what": "one periodic stack of amorphous B₂Si₂O₇ and GaN(0001), with two interfaces", "formula": "Ga120B24H18N120O93Si24", "method": "Quenched from the melt with the learned potential PET-MAD, and partly relaxed in r²SCAN with the channel's inner planes held. The barriers use this stack's line-up, HSE06 edges for the channel, and dielectric-dependent PBE0 edges for the vibrating glass. The channel is two mirrored halves, whose backs are capped with hydrogen and face each other across a gap.", "check_against_measurements": {"summary": "Barriers for holes were compared with 18 photoemission values from three groups, mostly of simple oxides on GaN. A change of insulator within one group's values was 0.63 eV off, against 1.03 eV for predicting no change, but among the metal oxides alone it was hardly better than predicting no change. Barriers for electrons failed the same check (1.6 eV off, no better than no change), and oxynitrides, the interface's own dipole and the other properties are unchecked.", "properties": {"barrier for holes": {"bar": "missed, with an error in a change of 0.63 eV, where 0.5 was allowed and predicting no change gives 1.03", "least_change_taken_as_resolved": "0.65 eV"}}, "failed": {"barrier for electrons": "an error in a change of 1.63 eV, against a bar of 0.50 and 1.60 for predicting no change"}}, "known_limit": "Against 12 measured cases on GaN and SiC, ten of this method's conduction edges were within about 0.8 eV, as often high as low. MgO's was about 3 eV too low, and that of an oxide of Al and Ti 1.5 eV too high. So a change in the barrier for electrons between insulators was no better than predicting none.", "caveats": ["By our own rule, a cell is partly crystallised if its cations' strongest Bragg peak is over half a perfect crystal's. Glassy ones have 0.15 to 0.4 of it, and some lie between.", "The hybrid's gaps of these glasses can miss those of real films by about 2 eV either way. Silica's is 9.9 eV against a measured 8.9 (Afanas'ev and Stesmans, 2000), and MgO's barriers on GaN are 2.3 eV for holes and 0.1 for electrons, against a measured 1.2 and 2.8 (Supardan and colleagues, 2019)."], "against_photoemission": "This very pair wasn't compared. In the check's SiO₂ on GaN, the barrier for holes is within 0.1 eV of the median of 2 series of measurements (whose values span 1.2 eV). This design may miss by another amount.", "quench_ps": 13.8, "partly_crystallised": false, "strongest_bragg_peak_of_the_cations": 0.177, "barriers_ev": {"electrons": 5.227, "holes": 2.045}, "r2scan_gap_at_one_k_point_ev": 0.283, "largest_force_left_ev_angstrom": 0.123, "structure_from_learned_potential": {"lattice_angstrom": [[9.567, 5.524, 0.0], [-9.567, 5.524, 0.0], [0.0, 0.0, 47.772]], "sites_fractional": [["Ga", 0.002, 0.506, 0.5851], ["Ga", 0.1685, 0.8367, 0.5859], ["Ga", 0.9975, 0.9998, 0.5873], ["Ga", 0.1739, 0.3387, 0.5878], ["Ga", 0.3276, 0.665, 0.5873], ["Ga", 0.3299, 0.1679, 0.5874], ["Ga", 0.5045, 0.5015, 0.5877], ["Ga", 0.6641, 0.8415, 0.5898], ["Ga", 0.4998, 0.0041, 0.5887], ["Ga", 0.6617, 0.3326, 0.5848], ["Ga", 0.8351, 0.6734, 0.5848], ["Ga", 0.8376, 0.1786, 0.5892], ["N", 0.1649, 0.6696, 0.572], ["N", 0.3332, 0.0023, 0.5735], ["N", 0.1637, 0.1667, 0.5746], ["N", 0.3412, 0.5047, 0.5736], ["N", 0.4954, 0.8354, 0.5753], ["N", 0.4966, 0.334, 0.5724], ["N", 0.6687, 0.676, 0.5748], ["N", 0.8323, 0.008, 0.5754], ["N", 0.6691, 0.1694, 0.5737], ["N", 0.8297, 0.502, 0.5738], ["N", 0.0015, 0.8369, 0.5724], ["N", 0.0064, 0.3406, 0.5741], ["Ga", 0.167, 0.6673, 0.5321], ["Ga", 0.3338, 0.0004, 0.5331], ["Ga", 0.1665, 0.1665, 0.5334], ["Ga", 0.3346, 0.5007, 0.5332], ["Ga", 0.4993, 0.8338, 0.5339], ["Ga", 0.4988, 0.3334, 0.5324], ["Ga", 0.6662, 0.6683, 0.5334], ["Ga", 0.8327, 0.0011, 0.534], ["Ga", 0.6671, 0.1661, 0.5331], ["Ga", 0.8327, 0.5001, 0.5324], ["Ga", 0.001, 0.8344, 0.5323], ["Ga", 0.0009, 0.3336, 0.5332], ["N", 0.0, 0.5, 0.5196], ["N", 0.1667, 0.8333, 0.5196], ["N", 0.0, 0.0, 0.5196], ["N", 0.1667, 0.3333, 0.5196], ["N", 0.3333, 0.6667, 0.5196], ["N", 0.3333, 0.1667, 0.5196], ["N", 0.5, 0.5, 0.5196], ["N", 0.6667, 0.8333, 0.5196], ["N", 0.5, 0.0, 0.5196], ["N", 0.6667, 0.3333, 0.5196], ["N", 0.8333, 0.6667, 0.5196], ["N", 0.8333, 0.1667, 0.5196], ["Ga", 0.0, 0.5, 0.4786], ["Ga", 0.1667, 0.8333, 0.4786], ["Ga", 0.0, 0.0, 0.4786], ["Ga", 0.1667, 0.3333, 0.4786], ["Ga", 0.3333, 0.6667, 0.4786], ["Ga", 0.3333, 0.1667, 0.4786], ["Ga", 0.5, 0.5, 0.4786], ["Ga", 0.6667, 0.8333, 0.4786], ["Ga", 0.5, 0.0, 0.4786], ["Ga", 0.6667, 0.3333, 0.4786], ["Ga", 0.8333, 0.6667, 0.4786], ["Ga", 0.8333, 0.1667, 0.4786], ["N", 0.1667, 0.6667, 0.4652], ["N", 0.3333, 1.0, 0.4652], ["N", 0.1667, 0.1667, 0.4652], ["N", 0.3333, 0.5, 0.4652], ["N", 0.5, 0.8333, 0.4652], ["N", 0.5, 0.3333, 0.4652], ["N", 0.6667, 0.6667, 0.4652], ["N", 0.8333, 1.0, 0.4652], ["N", 0.6667, 0.1667, 0.4652], ["N", 0.8333, 0.5, 0.4652], ["N", 0.0, 0.8333, 0.4652], ["N", 1.0, 0.3333, 0.4652], ["Ga", 0.1667, 0.6667, 0.4242], ["Ga", 0.3333, 1.0, 0.4242], ["Ga", 0.1667, 0.1667, 0.4242], ["Ga", 0.3333, 0.5, 0.4242], ["Ga", 0.5, 0.8333, 0.4242], ["Ga", 0.5, 0.3333, 0.4242], ["Ga", 0.6667, 0.6667, 0.4242], ["Ga", 0.8333, 1.0, 0.4242], ["Ga", 0.6667, 0.1667, 0.4242], ["Ga", 0.8333, 0.5, 0.4242], ["Ga", 0.0, 0.8333, 0.4242], ["Ga", 1.0, 0.3333, 0.4242], ["N", 0.0, 0.5, 0.4108], ["N", 0.1667, 0.8333, 0.4108], ["N", 0.0, 0.0, 0.4108], ["N", 0.1667, 0.3333, 0.4108], ["N", 0.3333, 0.6667, 0.4108], ["N", 0.3333, 0.1667, 0.4108], ["N", 0.5, 0.5, 0.4108], ["N", 0.6667, 0.8333, 0.4108], ["N", 0.5, 0.0, 0.4108], ["N", 0.6667, 0.3333, 0.4108], ["N", 0.8333, 0.6667, 0.4108], ["N", 0.8333, 0.1667, 0.4108], ["Ga", 0.0, 0.5, 0.3699], ["Ga", 0.1667, 0.8333, 0.3699], ["Ga", 0.0, 0.0, 0.3699], ["Ga", 0.1667, 0.3333, 0.3699], ["Ga", 0.3333, 0.6667, 0.3699], ["Ga", 0.3333, 0.1667, 0.3699], ["Ga", 0.5, 0.5, 0.3699], ["Ga", 0.6667, 0.8333, 0.3699], ["Ga", 0.5, 0.0, 0.3699], ["Ga", 0.6667, 0.3333, 0.3699], ["Ga", 0.8333, 0.6667, 0.3699], ["Ga", 0.8333, 0.1667, 0.3699], ["N", 0.1667, 0.6667, 0.3565], ["N", 0.3333, 1.0, 0.3565], ["N", 0.1667, 0.1667, 0.3565], ["N", 0.3333, 0.5, 0.3565], ["N", 0.5, 0.8333, 0.3565], ["N", 0.5, 0.3333, 0.3565], ["N", 0.6667, 0.6667, 0.3565], ["N", 0.8333, 1.0, 0.3565], ["N", 0.6667, 0.1667, 0.3565], ["N", 0.8333, 0.5, 0.3565], ["N", 0.0, 0.8333, 0.3565], ["N", 1.0, 0.3333, 0.3565], ["H", 0.3333, 1.0, 0.3351], ["H", 0.1667, 0.1667, 0.3351], ["H", 0.3333, 0.5, 0.3351], ["H", 0.5, 0.8333, 0.3351], ["H", 0.6667, 0.6667, 0.3351], ["H", 0.6667, 0.1667, 0.3351], ["H", 0.8333, 0.5, 0.3351], ["H", 0.0, 0.8333, 0.3351], ["H", 1.0, 0.3333, 0.3351], ["Ga", 0.004, 0.5069, 0.9996], ["Ga", 0.1693, 0.8304, 0.0013], ["Ga", 0.9988, 0.9949, 0.0061], ["Ga", 0.1633, 0.3287, 0.9989], ["Ga", 0.3364, 0.6625, 0.9999], ["Ga", 0.342, 0.1625, 0.0005], ["Ga", 0.4979, 0.4983, 0.0019], ["Ga", 0.6699, 0.8323, 0.0008], ["Ga", 0.499, 0.9961, 0.0038], ["Ga", 0.6661, 0.3434, 0.0019], ["Ga", 0.8211, 0.6465, 0.9989], ["Ga", 0.8334, 0.1698, 0.0008], ["N", 0.1737, 0.6663, 0.0139], ["N", 0.3324, 0.9959, 0.0151], ["N", 0.1704, 0.1616, 0.012], ["N", 0.3292, 0.4927, 0.0137], ["N", 0.503, 0.8307, 0.0138], ["N", 0.4963, 0.3331, 0.0151], ["N", 0.6664, 0.6638, 0.0137], ["N", 0.8355, 0.0022, 0.0142], ["N", 0.6652, 0.1716, 0.0134], ["N", 0.8377, 0.4977, 0.0156], ["N", 0.9917, 0.8224, 0.012], ["N", 0.0004, 0.336, 0.0125], ["Ga", 0.1677, 0.6659, 0.0544], ["Ga", 0.3329, 0.9996, 0.0553], ["Ga", 0.169, 0.1681, 0.0545], ["Ga", 0.3326, 0.4991, 0.0544], ["Ga", 0.4998, 0.8319, 0.0548], ["Ga", 0.4998, 0.3335, 0.0553], ["Ga", 0.6672, 0.6661, 0.0546], ["Ga", 0.8324, 0.0004, 0.0553], ["Ga", 0.6671, 0.1684, 0.0546], ["Ga", 0.8345, 0.5, 0.0553], ["Ga", 0.9985, 0.8299, 0.0546], ["Ga", 0.0004, 0.3347, 0.0538], ["N", 0.0, 0.5, 0.0678], ["N", 0.1667, 0.8333, 0.0678], ["N", 0.0, 0.0, 0.0678], ["N", 0.1667, 0.3333, 0.0678], ["N", 0.3333, 0.6667, 0.0678], ["N", 0.3333, 0.1667, 0.0678], ["N", 0.5, 0.5, 0.0678], ["N", 0.6667, 0.8333, 0.0678], ["N", 0.5, 0.0, 0.0678], ["N", 0.6667, 0.3333, 0.0678], ["N", 0.8333, 0.6667, 0.0678], ["N", 0.8333, 0.1667, 0.0678], ["Ga", 0.0, 0.5, 0.1087], ["Ga", 0.1667, 0.8333, 0.1087], ["Ga", 0.0, 0.0, 0.1087], ["Ga", 0.1667, 0.3333, 0.1087], ["Ga", 0.3333, 0.6667, 0.1087], ["Ga", 0.3333, 0.1667, 0.1087], ["Ga", 0.5, 0.5, 0.1087], ["Ga", 0.6667, 0.8333, 0.1087], ["Ga", 0.5, 0.0, 0.1087], ["Ga", 0.6667, 0.3333, 0.1087], ["Ga", 0.8333, 0.6667, 0.1087], ["Ga", 0.8333, 0.1667, 0.1087], ["N", 0.1667, 0.6667, 0.1221], ["N", 0.3333, 1.0, 0.1221], ["N", 0.1667, 0.1667, 0.1221], ["N", 0.3333, 0.5, 0.1221], ["N", 0.5, 0.8333, 0.1221], ["N", 0.5, 0.3333, 0.1221], ["N", 0.6667, 0.6667, 0.1221], ["N", 0.8333, 1.0, 0.1221], ["N", 0.6667, 0.1667, 0.1221], ["N", 0.8333, 0.5, 0.1221], ["N", 0.0, 0.8333, 0.1221], ["N", 1.0, 0.3333, 0.1221], ["Ga", 0.1667, 0.6667, 0.1631], ["Ga", 0.3333, 1.0, 0.1631], ["Ga", 0.1667, 0.1667, 0.1631], ["Ga", 0.3333, 0.5, 0.1631], ["Ga", 0.5, 0.8333, 0.1631], ["Ga", 0.5, 0.3333, 0.1631], ["Ga", 0.6667, 0.6667, 0.1631], ["Ga", 0.8333, 1.0, 0.1631], ["Ga", 0.6667, 0.1667, 0.1631], ["Ga", 0.8333, 0.5, 0.1631], ["Ga", 0.0, 0.8333, 0.1631], ["Ga", 1.0, 0.3333, 0.1631], ["N", 0.0, 0.5, 0.1765], ["N", 0.1667, 0.8333, 0.1765], ["N", 0.0, 0.0, 0.1765], ["N", 0.1667, 0.3333, 0.1765], ["N", 0.3333, 0.6667, 0.1765], ["N", 0.3333, 0.1667, 0.1765], ["N", 0.5, 0.5, 0.1765], ["N", 0.6667, 0.8333, 0.1765], ["N", 0.5, 0.0, 0.1765], ["N", 0.6667, 0.3333, 0.1765], ["N", 0.8333, 0.6667, 0.1765], ["N", 0.8333, 0.1667, 0.1765], ["Ga", 0.0, 0.5, 0.2175], ["Ga", 0.1667, 0.8333, 0.2175], ["Ga", 0.0, 0.0, 0.2175], ["Ga", 0.1667, 0.3333, 0.2175], ["Ga", 0.3333, 0.6667, 0.2175], ["Ga", 0.3333, 0.1667, 0.2175], ["Ga", 0.5, 0.5, 0.2175], ["Ga", 0.6667, 0.8333, 0.2175], ["Ga", 0.5, 0.0, 0.2175], ["Ga", 0.6667, 0.3333, 0.2175], ["Ga", 0.8333, 0.6667, 0.2175], ["Ga", 0.8333, 0.1667, 0.2175], ["N", 0.1667, 0.6667, 0.2309], ["N", 0.3333, 1.0, 0.2309], ["N", 0.1667, 0.1667, 0.2309], ["N", 0.3333, 0.5, 0.2309], ["N", 0.5, 0.8333, 0.2309], ["N", 0.5, 0.3333, 0.2309], ["N", 0.6667, 0.6667, 0.2309], ["N", 0.8333, 1.0, 0.2309], ["N", 0.6667, 0.1667, 0.2309], ["N", 0.8333, 0.5, 0.2309], ["N", 0.0, 0.8333, 0.2309], ["N", 1.0, 0.3333, 0.2309], ["H", 0.3333, 1.0, 0.2522], ["H", 0.1667, 0.1667, 0.2522], ["H", 0.3333, 0.5, 0.2522], ["H", 0.5, 0.8333, 0.2522], ["H", 0.6667, 0.6667, 0.2522], ["H", 0.6667, 0.1667, 0.2522], ["H", 0.8333, 0.5, 0.2522], ["H", 0.0, 0.8333, 0.2522], ["H", 1.0, 0.3333, 0.2522], ["Si", 0.0109, 0.6827, 0.6369], ["O", 0.859, 0.2434, 0.6255], ["O", 0.3625, 0.6424, 0.9629], ["O", 0.6603, 0.9027, 0.6764], ["O", 0.1977, 0.8847, 0.7767], ["O", 0.8037, 0.1392, 0.9635], ["O", 0.7208, 0.9786, 0.8272], ["O", 0.877, 0.2902, 0.8835], ["B", 0.5376, 0.4771, 0.858], ["O", 0.0987, 0.0314, 0.7818], ["Si", 0.9776, 0.2237, 0.8778], ["Si", 0.1418, 0.3952, 0.8259], ["O", 0.7835, 0.1606, 0.796], ["Si", 0.1735, 0.2905, 0.9304], ["O", 0.934, 0.7123, 0.7207], ["Si", 0.2053, 0.0667, 0.9059], ["O", 0.1129, 0.2885, 0.7995], ["O", 0.9593, 0.0483, 0.8239], ["O", 0.8429, 0.6667, 0.7666], ["O", 0.3874, 0.1045, 0.8507], ["O", 0.5098, 0.063, 0.6252], ["O", 0.4766, 0.7679, 0.8505], ["Si", 0.2505, 0.1972, 0.7118], ["Si", 0.2426, 0.7731, 0.7886], ["O", 0.0995, 0.7852, 0.8631], ["B", 0.5541, 0.7159, 0.7284], ["O", 0.6565, 0.9618, 0.9233], ["O", 0.5942, 0.2609, 0.6936], ["O", 0.4105, 0.0271, 0.7166], ["O", 0.9183, 0.7414, 0.944], ["B", 0.505, 0.1291, 0.9546], ["O", 0.2984, 0.5209, 0.8283], ["B", 0.689, 0.3585, 0.6761], ["O", 0.0448, 0.2325, 0.9088], ["O", 0.6086, 0.2481, 0.7478], ["O", 0.655, 0.452, 0.664], ["O", 0.3022, 0.3333, 0.6923], ["O", 0.3976, 0.8169, 0.7834], ["O", 0.1901, 0.1237, 0.8758], ["O", 0.6407, 0.8655, 0.6268], ["B", 0.5147, 0.7926, 0.7777], ["O", 0.6853, 0.8273, 0.7218], ["O", 0.5945, 0.4246, 0.9245], ["O", 0.3461, 0.5497, 0.6656], ["O", 0.15, 0.8029, 0.6237], ["O", 0.6115, 0.3125, 0.6246], ["O", 0.0408, 0.5519, 0.7128], ["O", 0.0443, 0.5266, 0.8784], ["Si", 0.0473, 0.6927, 0.7025], ["O", 0.7463, 0.4858, 0.7327], ["Si", 0.4543, 0.083, 0.879], ["B", 0.8645, 0.2279, 0.7736], ["O", 0.2266, 0.5044, 0.7154], ["O", 0.3631, 0.1684, 0.6253], ["O", 0.176, 0.8427, 0.9638], ["B", 0.71, 0.0155, 0.7995], ["O", 0.3005, 0.7381, 0.8819], ["O", 0.4954, 0.5967, 0.7115], ["B", 0.6033, 0.4292, 0.6376], ["O", 0.2186, 0.0477, 0.698], ["Si", 0.991, 0.4979, 0.7934], ["Si", 0.4165, 0.5729, 0.9405], ["Si", 0.9192, 0.3743, 0.6458], ["O", 0.9928, 0.5695, 0.9648], ["O", 0.9573, 0.5197, 0.6253], ["Si", 0.6624, 0.3961, 0.8961], ["Si", 0.2254, 0.4846, 0.6421], ["B", 0.932, 0.8409, 0.9243], ["O", 0.2357, 0.1844, 0.9296], ["O", 0.5587, 0.5048, 0.6244], ["O", 0.9903, 0.3195, 0.7128], ["O", 0.7, 0.8264, 0.9641], ["O", 0.8195, 0.8504, 0.9161], ["B", 0.4222, 0.8228, 0.8677], ["B", 0.9163, 0.4264, 0.887], ["Si", 0.0965, 0.1356, 0.8054], ["B", 0.7342, 0.9231, 0.701], ["O", 0.5845, 0.2347, 0.8869], ["O", 0.2101, 0.3519, 0.6251], ["B", 0.5983, 0.4632, 0.9508], ["O", 0.3887, 0.2411, 0.731], ["O", 0.8789, 0.7052, 0.6256], ["Si", 0.6682, 0.0769, 0.9448], ["B", 0.6762, 0.3873, 0.7535], ["O", 0.4134, 0.3536, 0.861], ["B", 0.6919, 0.8599, 0.6522], ["O", 0.6816, 0.4314, 0.7805], ["O", 0.1086, 0.7087, 0.9162], ["O", 0.0033, 0.6785, 0.6699], ["O", 0.5527, 0.5864, 0.8434], ["O", 0.8703, 0.067, 0.8673], ["O", 0.5097, 0.0058, 0.9641], ["B", 0.0874, 0.4582, 0.7126], ["Si", 0.9651, 0.1719, 0.7246], ["O", 0.5417, 0.6863, 0.9212], ["Si", 0.68, 0.8301, 0.9308], ["O", 0.5234, 0.7035, 0.7993], ["O", 0.216, 0.7683, 0.8231], ["O", 0.127, 0.6186, 0.7775], ["O", 0.4967, 0.4995, 0.9607], ["B", 0.1251, 0.9303, 0.7919], ["O", 0.2009, 0.8259, 0.7065], ["O", 0.8568, 0.0474, 0.7047], ["O", 0.128, 0.2972, 0.9621], ["O", 0.3379, 0.0398, 0.9047], ["O", 0.8927, 0.561, 0.8046], ["O", 0.2982, 0.4485, 0.9223], ["Si", 0.5016, 0.1944, 0.7215], ["B", 0.1321, 0.8118, 0.8348], ["Si", 0.3082, 0.1952, 0.8514], ["O", 0.9002, 0.1558, 0.7556], ["O", 0.4946, 0.9643, 0.8742], ["O", 0.6392, 0.9308, 0.7788], ["O", 0.4342, 0.1825, 0.9664], ["O", 0.8116, 0.362, 0.6699], ["O", 0.1106, 0.1698, 0.7279], ["O", 0.0734, 0.4286, 0.6586], ["B", 0.8475, 0.0308, 0.8391], ["O", 0.6512, 0.4935, 0.8726], ["B", 0.4851, 0.1693, 0.6265], ["O", 0.6213, 0.1936, 0.9375], ["Si", 0.4603, 0.6467, 0.8288], ["Si", 0.1388, 0.6927, 0.8838], ["B", 0.8379, 0.6245, 0.7392], ["Si", 0.3464, 0.497, 0.697], ["Si", 0.0535, 0.712, 0.9467], ["O", 0.0611, 0.9301, 0.9146], ["O", 0.2433, 0.1857, 0.8217], ["O", 0.0854, 0.8853, 0.8196], ["B", 0.8783, 0.8315, 0.6354], ["O", 0.9653, 0.956, 0.6246], ["O", 0.8276, 0.4584, 0.9012], ["O", 0.7815, 0.8049, 0.655], ["O", 0.9151, 0.3705, 0.7713], ["B", 0.2763, 0.9673, 0.7063], ["O", 0.2545, 0.6132, 0.6221], ["O", 0.6904, 0.4761, 0.9718], ["O", 0.0337, 0.451, 0.8219], ["O", 0.4895, 0.7186, 0.7516], ["B", 0.8009, 0.5574, 0.785], ["O", 0.1012, 0.3102, 0.8555]]}, "structure_after_r2scan": {"lattice_angstrom": [[9.567, 5.524, 0.0], [-9.567, 5.524, 0.0], [0.0, 0.0, 47.772]], "sites_fractional": [["Ga", 0.0033, 0.5044, 0.5866], ["Ga", 0.1649, 0.8332, 0.5862], ["Ga", 0.9943, 0.997, 0.5871], ["Ga", 0.1707, 0.3349, 0.588], ["Ga", 0.3222, 0.6593, 0.5871], ["Ga", 0.3277, 0.1649, 0.587], ["Ga", 0.5034, 0.4987, 0.5875], ["Ga", 0.6617, 0.8387, 0.5894], ["Ga", 0.497, 0.0001, 0.5882], ["Ga", 0.6606, 0.3301, 0.5852], ["Ga", 0.833, 0.6704, 0.585], ["Ga", 0.8342, 0.1758, 0.5888], ["N", 0.1623, 0.668, 0.5718], ["N", 0.33, 0.9987, 0.5735], ["N", 0.1616, 0.1638, 0.5745], ["N", 0.3389, 0.5007, 0.5738], ["N", 0.4915, 0.8307, 0.5752], ["N", 0.4956, 0.3312, 0.5724], ["N", 0.6671, 0.6735, 0.5747], ["N", 0.8298, 0.0059, 0.575], ["N", 0.666, 0.1667, 0.5735], ["N", 0.8296, 0.4997, 0.5742], ["N", 0.999, 0.8346, 0.5724], ["N", 0.0042, 0.3385, 0.5743], ["Ga", 0.1663, 0.667, 0.5322], ["Ga", 0.3332, 0.9998, 0.5332], ["Ga", 0.1661, 0.1662, 0.5335], ["Ga", 0.3344, 0.5001, 0.5334], ["Ga", 0.4985, 0.833, 0.5339], ["Ga", 0.4989, 0.3331, 0.5325], ["Ga", 0.6662, 0.6681, 0.5335], ["Ga", 0.8325, 0.0011, 0.5339], ["Ga", 0.6668, 0.1661, 0.5331], ["Ga", 0.8329, 0.4999, 0.5329], ["Ga", 0.0008, 0.8341, 0.5324], ["Ga", 0.0007, 0.3338, 0.5335], ["N", 0.0, 0.5, 0.5196], ["N", 0.1667, 0.8333, 0.5196], ["N", 0.0, 0.0, 0.5196], ["N", 0.1667, 0.3333, 0.5196], ["N", 0.3333, 0.6667, 0.5196], ["N", 0.3333, 0.1667, 0.5196], ["N", 0.5, 0.5, 0.5196], ["N", 0.6667, 0.8333, 0.5196], ["N", 0.5, 0.0, 0.5196], ["N", 0.6667, 0.3333, 0.5196], ["N", 0.8333, 0.6667, 0.5196], ["N", 0.8333, 0.1667, 0.5196], ["Ga", 0.0, 0.5, 0.4786], ["Ga", 0.1667, 0.8333, 0.4786], ["Ga", 0.0, 0.0, 0.4786], ["Ga", 0.1667, 0.3333, 0.4786], ["Ga", 0.3333, 0.6667, 0.4786], ["Ga", 0.3333, 0.1667, 0.4786], ["Ga", 0.5, 0.5, 0.4786], ["Ga", 0.6667, 0.8333, 0.4786], ["Ga", 0.5, 0.0, 0.4786], ["Ga", 0.6667, 0.3333, 0.4786], ["Ga", 0.8333, 0.6667, 0.4786], ["Ga", 0.8333, 0.1667, 0.4786], ["N", 0.1667, 0.6667, 0.4652], ["N", 0.3333, 1.0, 0.4652], ["N", 0.1667, 0.1667, 0.4652], ["N", 0.3333, 0.5, 0.4652], ["N", 0.5, 0.8333, 0.4652], ["N", 0.5, 0.3333, 0.4652], ["N", 0.6667, 0.6667, 0.4652], ["N", 0.8333, 1.0, 0.4652], ["N", 0.6667, 0.1667, 0.4652], ["N", 0.8333, 0.5, 0.4652], ["N", 0.0, 0.8333, 0.4652], ["N", 1.0, 0.3333, 0.4652], ["Ga", 0.1667, 0.6667, 0.4242], ["Ga", 0.3333, 1.0, 0.4242], ["Ga", 0.1667, 0.1667, 0.4242], ["Ga", 0.3333, 0.5, 0.4242], ["Ga", 0.5, 0.8333, 0.4242], ["Ga", 0.5, 0.3333, 0.4242], ["Ga", 0.6667, 0.6667, 0.4242], ["Ga", 0.8333, 1.0, 0.4242], ["Ga", 0.6667, 0.1667, 0.4242], ["Ga", 0.8333, 0.5, 0.4242], ["Ga", 0.0, 0.8333, 0.4242], ["Ga", 1.0, 0.3333, 0.4242], ["N", 0.0, 0.5, 0.4108], ["N", 0.1667, 0.8333, 0.4108], ["N", 0.0, 0.0, 0.4108], ["N", 0.1667, 0.3333, 0.4108], ["N", 0.3333, 0.6667, 0.4108], ["N", 0.3333, 0.1667, 0.4108], ["N", 0.5, 0.5, 0.4108], ["N", 0.6667, 0.8333, 0.4108], ["N", 0.5, 0.0, 0.4108], ["N", 0.6667, 0.3333, 0.4108], ["N", 0.8333, 0.6667, 0.4108], ["N", 0.8333, 0.1667, 0.4108], ["Ga", 0.0, 0.5, 0.3699], ["Ga", 0.1667, 0.8333, 0.3699], ["Ga", 0.0, 0.0, 0.3699], ["Ga", 0.1667, 0.3333, 0.3699], ["Ga", 0.3333, 0.6667, 0.3699], ["Ga", 0.3333, 0.1667, 0.3699], ["Ga", 0.5, 0.5, 0.3699], ["Ga", 0.6667, 0.8333, 0.3699], ["Ga", 0.5, 0.0, 0.3699], ["Ga", 0.6667, 0.3333, 0.3699], ["Ga", 0.8333, 0.6667, 0.3699], ["Ga", 0.8333, 0.1667, 0.3699], ["N", 0.1667, 0.6667, 0.3565], ["N", 0.3333, 1.0, 0.3565], ["N", 0.1667, 0.1667, 0.3565], ["N", 0.3333, 0.5, 0.3565], ["N", 0.5, 0.8333, 0.3565], ["N", 0.5, 0.3333, 0.3565], ["N", 0.6667, 0.6667, 0.3565], ["N", 0.8333, 1.0, 0.3565], ["N", 0.6667, 0.1667, 0.3565], ["N", 0.8333, 0.5, 0.3565], ["N", 0.0, 0.8333, 0.3565], ["N", 1.0, 0.3333, 0.3565], ["H", 0.3333, 1.0, 0.3351], ["H", 0.1667, 0.1667, 0.3351], ["H", 0.3333, 0.5, 0.3351], ["H", 0.5, 0.8333, 0.3351], ["H", 0.6667, 0.6667, 0.3351], ["H", 0.6667, 0.1667, 0.3351], ["H", 0.8333, 0.5, 0.3351], ["H", 0.0, 0.8333, 0.3351], ["H", 1.0, 0.3333, 0.3351], ["Ga", 0.0042, 0.5036, 0.9997], ["Ga", 0.1715, 0.8301, 0.0012], ["Ga", 0.0014, 0.9975, 0.0058], ["Ga", 0.1651, 0.3301, 0.9993], ["Ga", 0.3361, 0.6625, 0.9993], ["Ga", 0.345, 0.1631, 0.0001], ["Ga", 0.4992, 0.4985, 0.0012], ["Ga", 0.6699, 0.8315, 0.0012], ["Ga", 0.5013, 0.9962, 0.0033], ["Ga", 0.668, 0.3457, 0.0007], ["Ga", 0.8273, 0.6554, 0.9954], ["Ga", 0.8348, 0.1694, 0.0003], ["N", 0.1735, 0.6646, 0.0142], ["N", 0.3346, 0.9959, 0.0148], ["N", 0.1736, 0.1635, 0.0121], ["N", 0.3317, 0.4943, 0.0137], ["N", 0.5029, 0.8303, 0.0138], ["N", 0.4981, 0.3339, 0.0148], ["N", 0.6694, 0.6633, 0.0129], ["N", 0.8363, 0.0018, 0.0142], ["N", 0.667, 0.173, 0.013], ["N", 0.8393, 0.5037, 0.0141], ["N", 0.9969, 0.8266, 0.0121], ["N", 0.0007, 0.3343, 0.0131], ["Ga", 0.1677, 0.6656, 0.0544], ["Ga", 0.333, 0.9995, 0.0551], ["Ga", 0.1694, 0.1682, 0.0544], ["Ga", 0.3331, 0.4995, 0.0543], ["Ga", 0.4995, 0.8318, 0.0547], ["Ga", 0.5, 0.3337, 0.055], ["Ga", 0.668, 0.6656, 0.054], ["Ga", 0.8326, 0.0004, 0.0552], ["Ga", 0.6672, 0.1689, 0.0542], ["Ga", 0.8346, 0.5013, 0.0543], ["Ga", 0.9986, 0.8298, 0.0542], ["Ga", 0.0001, 0.3344, 0.054], ["N", 0.0, 0.5, 0.0678], ["N", 0.1667, 0.8333, 0.0678], ["N", 0.0, 0.0, 0.0678], ["N", 0.1667, 0.3333, 0.0678], ["N", 0.3333, 0.6667, 0.0678], ["N", 0.3333, 0.1667, 0.0678], ["N", 0.5, 0.5, 0.0678], ["N", 0.6667, 0.8333, 0.0678], ["N", 0.5, 0.0, 0.0678], ["N", 0.6667, 0.3333, 0.0678], ["N", 0.8333, 0.6667, 0.0678], ["N", 0.8333, 0.1667, 0.0678], ["Ga", 0.0, 0.5, 0.1087], ["Ga", 0.1667, 0.8333, 0.1087], ["Ga", 0.0, 0.0, 0.1087], ["Ga", 0.1667, 0.3333, 0.1087], ["Ga", 0.3333, 0.6667, 0.1087], ["Ga", 0.3333, 0.1667, 0.1087], ["Ga", 0.5, 0.5, 0.1087], ["Ga", 0.6667, 0.8333, 0.1087], ["Ga", 0.5, 0.0, 0.1087], ["Ga", 0.6667, 0.3333, 0.1087], ["Ga", 0.8333, 0.6667, 0.1087], ["Ga", 0.8333, 0.1667, 0.1087], ["N", 0.1667, 0.6667, 0.1221], ["N", 0.3333, 1.0, 0.1221], ["N", 0.1667, 0.1667, 0.1221], ["N", 0.3333, 0.5, 0.1221], ["N", 0.5, 0.8333, 0.1221], ["N", 0.5, 0.3333, 0.1221], ["N", 0.6667, 0.6667, 0.1221], ["N", 0.8333, 1.0, 0.1221], ["N", 0.6667, 0.1667, 0.1221], ["N", 0.8333, 0.5, 0.1221], ["N", 0.0, 0.8333, 0.1221], ["N", 1.0, 0.3333, 0.1221], ["Ga", 0.1667, 0.6667, 0.1631], ["Ga", 0.3333, 1.0, 0.1631], ["Ga", 0.1667, 0.1667, 0.1631], ["Ga", 0.3333, 0.5, 0.1631], ["Ga", 0.5, 0.8333, 0.1631], ["Ga", 0.5, 0.3333, 0.1631], ["Ga", 0.6667, 0.6667, 0.1631], ["Ga", 0.8333, 1.0, 0.1631], ["Ga", 0.6667, 0.1667, 0.1631], ["Ga", 0.8333, 0.5, 0.1631], ["Ga", 0.0, 0.8333, 0.1631], ["Ga", 1.0, 0.3333, 0.1631], ["N", 0.0, 0.5, 0.1765], ["N", 0.1667, 0.8333, 0.1765], ["N", 0.0, 0.0, 0.1765], ["N", 0.1667, 0.3333, 0.1765], ["N", 0.3333, 0.6667, 0.1765], ["N", 0.3333, 0.1667, 0.1765], ["N", 0.5, 0.5, 0.1765], ["N", 0.6667, 0.8333, 0.1765], ["N", 0.5, 0.0, 0.1765], ["N", 0.6667, 0.3333, 0.1765], ["N", 0.8333, 0.6667, 0.1765], ["N", 0.8333, 0.1667, 0.1765], ["Ga", 0.0, 0.5, 0.2175], ["Ga", 0.1667, 0.8333, 0.2175], ["Ga", 0.0, 0.0, 0.2175], ["Ga", 0.1667, 0.3333, 0.2175], ["Ga", 0.3333, 0.6667, 0.2175], ["Ga", 0.3333, 0.1667, 0.2175], ["Ga", 0.5, 0.5, 0.2175], ["Ga", 0.6667, 0.8333, 0.2175], ["Ga", 0.5, 0.0, 0.2175], ["Ga", 0.6667, 0.3333, 0.2175], ["Ga", 0.8333, 0.6667, 0.2175], ["Ga", 0.8333, 0.1667, 0.2175], ["N", 0.1667, 0.6667, 0.2309], ["N", 0.3333, 1.0, 0.2309], ["N", 0.1667, 0.1667, 0.2309], ["N", 0.3333, 0.5, 0.2309], ["N", 0.5, 0.8333, 0.2309], ["N", 0.5, 0.3333, 0.2309], ["N", 0.6667, 0.6667, 0.2309], ["N", 0.8333, 1.0, 0.2309], ["N", 0.6667, 0.1667, 0.2309], ["N", 0.8333, 0.5, 0.2309], ["N", 0.0, 0.8333, 0.2309], ["N", 1.0, 0.3333, 0.2309], ["H", 0.3333, 1.0, 0.2522], ["H", 0.1667, 0.1667, 0.2522], ["H", 0.3333, 0.5, 0.2522], ["H", 0.5, 0.8333, 0.2522], ["H", 0.6667, 0.6667, 0.2522], ["H", 0.6667, 0.1667, 0.2522], ["H", 0.8333, 0.5, 0.2522], ["H", 0.0, 0.8333, 0.2522], ["H", 1.0, 0.3333, 0.2522], ["Si", 0.9993, 0.6771, 0.6379], ["O", 0.8467, 0.2412, 0.6247], ["O", 0.358, 0.6383, 0.9624], ["O", 0.6642, 0.9194, 0.6748], ["O", 0.1733, 0.8606, 0.7765], ["O", 0.8067, 0.1348, 0.9633], ["O", 0.7032, 0.9576, 0.8306], ["O", 0.8598, 0.2662, 0.8875], ["B", 0.5158, 0.4514, 0.8588], ["O", 0.0861, 0.0169, 0.7838], ["Si", 0.96, 0.2, 0.8809], ["Si", 0.1191, 0.3729, 0.8286], ["O", 0.7732, 0.1425, 0.7996], ["Si", 0.1685, 0.2866, 0.9315], ["O", 0.9087, 0.7079, 0.7209], ["Si", 0.1979, 0.0568, 0.9111], ["O", 0.0939, 0.2669, 0.8023], ["O", 0.9395, 0.0238, 0.8262], ["O", 0.8416, 0.6651, 0.7686], ["O", 0.3615, 0.0763, 0.8542], ["O", 0.5051, 0.057, 0.6245], ["O", 0.4559, 0.7386, 0.8563], ["Si", 0.2426, 0.2098, 0.7138], ["Si", 0.2281, 0.7557, 0.7881], ["O", 0.082, 0.7561, 0.8625], ["B", 0.5485, 0.7251, 0.7285], ["O", 0.6648, 0.9574, 0.9226], ["O", 0.5842, 0.2525, 0.6967], ["O", 0.3896, 0.0284, 0.7201], ["O", 0.9151, 0.7311, 0.953], ["B", 0.5081, 0.1224, 0.9542], ["O", 0.2739, 0.4993, 0.8318], ["B", 0.6727, 0.3469, 0.678], ["O", 0.0354, 0.2149, 0.9112], ["O", 0.5918, 0.2469, 0.7514], ["O", 0.6333, 0.435, 0.6652], ["O", 0.2926, 0.3443, 0.6939], ["O", 0.38, 0.8044, 0.7786], ["O", 0.169, 0.0968, 0.8804], ["O", 0.6376, 0.8643, 0.6261], ["B", 0.4984, 0.7785, 0.7791], ["O", 0.6693, 0.8491, 0.722], ["O", 0.5755, 0.4084, 0.9234], ["O", 0.3319, 0.5485, 0.6641], ["O", 0.1383, 0.7922, 0.6236], ["O", 0.6051, 0.3066, 0.6246], ["O", 0.0275, 0.5586, 0.7147], ["O", 0.0321, 0.5023, 0.8823], ["Si", 0.0294, 0.6962, 0.7039], ["O", 0.7292, 0.4821, 0.7354], ["Si", 0.4369, 0.0617, 0.8817], ["B", 0.8452, 0.2134, 0.7765], ["O", 0.2207, 0.5229, 0.7143], ["O", 0.3578, 0.1618, 0.6248], ["O", 0.1825, 0.8212, 0.9638], ["B", 0.6951, 0.9975, 0.8029], ["O", 0.2807, 0.7218, 0.8868], ["O", 0.4905, 0.6178, 0.7086], ["B", 0.5931, 0.42, 0.6381], ["O", 0.2094, 0.0612, 0.6994], ["Si", 0.975, 0.4829, 0.7961], ["Si", 0.4099, 0.5665, 0.9402], ["Si", 0.9035, 0.3662, 0.6465], ["O", 0.9976, 0.5458, 0.9631], ["O", 0.9437, 0.5136, 0.6264], ["Si", 0.6465, 0.3765, 0.8958], ["Si", 0.2065, 0.4696, 0.6421], ["B", 0.9269, 0.8299, 0.9316], ["O", 0.2388, 0.1872, 0.9322], ["O", 0.5549, 0.4991, 0.6241], ["O", 0.986, 0.3303, 0.7162], ["O", 0.691, 0.8192, 0.9645], ["O", 0.8128, 0.8206, 0.9192], ["B", 0.4041, 0.7999, 0.8724], ["B", 0.9011, 0.4037, 0.8902], ["Si", 0.0786, 0.1145, 0.8083], ["B", 0.7285, 0.9402, 0.7007], ["O", 0.5697, 0.2142, 0.8874], ["O", 0.1968, 0.3382, 0.6254], ["B", 0.5865, 0.4491, 0.9497], ["O", 0.3825, 0.2533, 0.7323], ["O", 0.87, 0.7017, 0.6256], ["Si", 0.6721, 0.0709, 0.9442], ["B", 0.6622, 0.3865, 0.7568], ["O", 0.3924, 0.3293, 0.8646], ["B", 0.6894, 0.8641, 0.6518], ["O", 0.6729, 0.4344, 0.7837], ["O", 0.0698, 0.6988, 0.9155], ["O", 0.9898, 0.6761, 0.6708], ["O", 0.527, 0.5565, 0.8433], ["O", 0.8563, 0.0424, 0.8706], ["O", 0.5133, 0.999, 0.9636], ["B", 0.0798, 0.4693, 0.7148], ["Si", 0.956, 0.179, 0.7266], ["O", 0.5353, 0.6799, 0.9209], ["Si", 0.6754, 0.8195, 0.9312], ["O", 0.4878, 0.6898, 0.8028], ["O", 0.2118, 0.7568, 0.8229], ["O", 0.1131, 0.5957, 0.7795], ["O", 0.4885, 0.4908, 0.9601], ["B", 0.1096, 0.912, 0.7929], ["O", 0.1789, 0.834, 0.707], ["O", 0.8542, 0.0619, 0.7044], ["O", 0.1244, 0.299, 0.963], ["O", 0.3273, 0.0257, 0.9088], ["O", 0.8878, 0.558, 0.8068], ["O", 0.2898, 0.4437, 0.922], ["Si", 0.4885, 0.1953, 0.7246], ["B", 0.1222, 0.7925, 0.8349], ["Si", 0.2858, 0.1703, 0.8554], ["O", 0.8796, 0.148, 0.7567], ["O", 0.4773, 0.9427, 0.8776], ["O", 0.6231, 0.9156, 0.782], ["O", 0.4377, 0.1757, 0.9663], ["O", 0.7949, 0.3512, 0.6705], ["O", 0.1031, 0.1804, 0.7303], ["O", 0.0569, 0.4151, 0.659], ["B", 0.8304, 0.0066, 0.8422], ["O", 0.6357, 0.4688, 0.8711], ["B", 0.4794, 0.1623, 0.6266], ["O", 0.6233, 0.1862, 0.9368], ["Si", 0.4351, 0.6248, 0.8321], ["Si", 0.1177, 0.6706, 0.8853], ["B", 0.8238, 0.6206, 0.7411], ["Si", 0.3383, 0.5093, 0.6966], ["Si", 0.0503, 0.6943, 0.9483], ["O", 0.0573, 0.9309, 0.9253], ["O", 0.2211, 0.1631, 0.8259], ["O", 0.0744, 0.8676, 0.8207], ["B", 0.8696, 0.8281, 0.6357], ["O", 0.955, 0.9511, 0.624], ["O", 0.8106, 0.4405, 0.9018], ["O", 0.7736, 0.8032, 0.6553], ["O", 0.8892, 0.3548, 0.7748], ["B", 0.2582, 0.9748, 0.7088], ["O", 0.2226, 0.5856, 0.6194], ["O", 0.683, 0.4646, 0.9695], ["O", 0.0127, 0.4306, 0.8245], ["O", 0.4934, 0.7029, 0.754], ["B", 0.7958, 0.5575, 0.7876], ["O", 0.0784, 0.2855, 0.8579]]}, "definitions": "The barrier for holes is the channel's valence edge less the insulator's, and that for electrons is the insulator's conduction edge less the channel's. By our own rule, the glass's valence edge passes over one filled level for every 20 anions, which in oxides usually puts it 0.2 to 0.7 eV under the highest, and with nitrogen can put it further. Its conduction edge passes over up to as many empty levels that are spread over fewer than ten atoms.", "run_times": ["r²SCAN and HSE06 on the channel's crystal (4 atoms): 11 s on 16 vCPUs (Intel Xeon).", "melt, quench and vibrations of the glass with PET-MAD, 6 runs (121 atoms): 1,122 to 1,188 s each on 4 vCPUs (Intel Xeon).", "r²SCAN relaxation of the glass in the DFT code, 6 runs (121 atoms): 136 to 361 s each on 16 vCPUs (AMD EPYC, Intel Xeon).", "levels of the glass in the DFT code, once with HSE06 and twice with dielectric-dependent PBE0, 6 runs (121 atoms): 180 to 384 s each on 16 vCPUs (AMD EPYC, Intel Xeon).", "melt and quench of the insulator on the channel with PET-MAD, 10 runs (309 atoms): 1,429 to 2,361 s each on 16 vCPUs (AMD EPYC).", "r²SCAN relaxation of the stack in the DFT code, 10 runs (399 atoms): 293 to 725 s each on 16 vCPUs (AMD EPYC, Intel Xeon)."]}